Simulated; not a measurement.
{"formula": "CsEuBr3", "space_group": "Pnma", "property": "dielectric response", "method": {"name": "r²SCAN+rVV10 finite displacements for the vibrations and the Born charges, by forces and Berry phases, and HSE06 perturbation theory for the electronic permittivity, at 0 K, in its magnetic order", "program": "dft", "known_error": "In our tests of this method on magnetic insulators in which HSE06 gave a value, most of them with a U, the electronic permittivity was typically 5% from the measured one (12 crystals, whose mean errors reached 10%), and the static one typically 7% (15, many measured at room temperature, whose mean errors reached 21%)."}, "notes": ["Perturbation theory here doesn't take r²SCAN with spin, so the electronic permittivity is HSE06's, on the same structure. In our tests HSE06's electronic permittivity was 5% below the measured one in MnO, but 20 and 51% above it in two compounds of Eu.", "The indices and the reflectance, at normal incidence, hold well below the gap and above the vibrations, and the polarisability is by Clausius and Mossotti's relation. A single permittivity is a mean over directions, and the single index and the reflectance follow from the mean electronic permittivity. The principal indices are listed lowest first, and the birefringence is their spread.", "Tensors have x along a and y in the plane of a and b, and a Born tensor is that of the atom at its site's listed position, with a row for each direction of the field. An element's sites are numbered in the structure's order.", "The listed frequencies are harmonic, at Γ and transverse, with each degenerate set given once. Stability away from Γ wasn't calculated.", "The remaining notes are on the crystal's structure and ground state.", "r²SCAN can make the volume of a compound of divalent Eu 5% too small.", "r²SCAN puts europium's filled 4f states too high, so the real gap may be much wider than r²SCAN's.", "r²SCAN+rVV10 can choose the wrong magnetic order, or give one to a crystal that really has none."], "caution": "Some of these results are doubtful; see the notes after them.", "structure": {"cell": {"a": 8.345, "b": 11.693, "c": 8.01}, "sites": [["Cs", "4c", 0.0612, 0.25, 0.4818], ["Eu", "4a", 0, 0, 0], ["Br", "4c", 0.4924, 0.25, 0.5681], ["Br", "8d", 0.1998, 0.5352, 0.6959]], "relaxed_in": "r²SCAN+rVV10", "starting_structure": "a measured one from the Crystallography Open Database"}, "values": {"static_permittivity": 6.99, "electronic_permittivity": 2.92, "ionic_permittivity": 4.07, "refractive_index": 1.71, "principal_refractive_indices": [1.703, 1.71, 1.714], "birefringence": 0.011, "reflectance_below_the_gap": 0.069, "electronic_polarisability_Å3_per_formula_unit": 18.2, "static_permittivity_tensor": [[6.82, 0, 0], [0, 7.16, 0], [0, 0, 7.0]], "electronic_permittivity_tensor": [[2.92, 0, 0], [0, 2.94, 0], [0, 0, 2.9]], "born_charges_e": [{"site": "Cs", "mean": 1.28, "tensor": [[1.26, 0, 0.06], [0, 1.31, 0], [0.07, 0, 1.28]]}, {"site": "Eu", "mean": 2.5, "tensor": [[2.55, -0.01, -0.11], [0.01, 2.52, -0.08], [0.11, 0.14, 2.44]]}, {"site": "Br1", "mean": -1.26, "tensor": [[-0.86, 0, -0.06], [0, -1.99, 0], [-0.03, 0, -0.94]]}, {"site": "Br2", "mean": -1.26, "tensor": [[-1.48, 0.03, 0.52], [0.03, -0.92, -0.03], [0.52, -0.04, -1.39]]}], "infrared_active_frequencies_cm-1": [29, 31, 33, 42, 44, 45, 46, 49, 51, 52, 55, 65, 66, 68, 74, 74, 108, 109, 109, 111, 116, 148, 149, 149, 152], "permittivity_that_each_adds": [0.05, 0.15, 0.22, 0.23, 0.08, 0.0, 0.01, 0.16, 0.02, 0.38, 0.47, 0.13, 0.3, 0.48, 0.17, 0.26, 0.03, 0.02, 0.04, 0.01, 0.01, 0.27, 0.0, 0.3, 0.29], "other_optical_frequencies_cm-1": [26, 30, 32, 35, 35, 37, 37, 39, 45, 46, 46, 46, 49, 51, 52, 61, 66, 70, 73, 75, 77, 79, 84, 110, 134, 134, 135, 148, 152, 152, 153, 157], "highest_polar_longitudinal_frequency_cm-1": 176}, "ground_state": {"method": "r²SCAN+rVV10", "program": "dft", "energy_above_hull_meV_per_atom": 19, "magnetic_order": "ferromagnetic", "kind_of_order_is_decided_in_this_method": false}, "notes_on_the_results": {"notes": ["Of the 4.07 that the ions add to the mean permittivity, 0.48 comes from the vibration at 68 cm⁻¹ (kinetic energy 56% Br, 33% Cs and 11% Eu), 0.47 from that at 55 cm⁻¹ (69% Br, 16% Cs and 15% Eu) and 0.38 from that at 52 cm⁻¹ (65% Br and 34% Eu). The lowest vibration that adds 0.1 or more is at 31 cm⁻¹ (52% Eu and 48% Br), and adds 0.15. The polar vibrations' mean frequency, weighted by what each adds and taken over inverse squares, is 57 cm⁻¹.", "The lowest optical vibration's kinetic energy is 49% Br, 35% Eu and 16% Cs, and the highest one's 100% Br.", "Where the gap without exact exchange is narrow or closed, as it is here, HSE06's electronic permittivity can be far off.", "The structure's symmetry forbids piezoelectricity.", "For comparison, the crystal was relaxed again and calculated wholly in PBEsol, with a U of 8.8 eV on Eu, without dispersion forces. Its volume there is 0.2% smaller. Its gap on the k-mesh is then 4.06 eV. That gives a mean electronic permittivity of 3.13 and a static one of 8.18, with the lowest vibration at 21 cm⁻¹. That relaxation, and any run in PBEsol with phonons or Berry phases, count in this record's times, but not in its values.", "The remaining notes are on the crystal's structure and ground state.", "The magnetic order is undecided, since the lowest states are too close to rank with confidence.", "The gap depends on the order: in r²SCAN+rVV10 and on the same k-points, another state, with opposed spins and no net moment, has a gap that is 0.08 eV wider."]}, "run_times": {"this_property": ["r²SCAN+rVV10 finite-difference Γ-point phonons with their ground state (20 atoms, 36 k-points, spin-polarised): 9.4 min on 16 vCPUs (AMD EPYC).", "r²SCAN+rVV10 single point with Berry-phase polarisation, 18 runs (20 atoms, 100 k-points, spin-polarised): 33 s to 2.1 min each on 16 vCPUs (AMD EPYC), summing to 29 min.", "HSE06 single point (20 atoms, 18 k-points, spin-polarised): 95 s on 16 vCPUs (AMD EPYC).", "HSE06 DFPT permittivity and Born charges with their ground state (20 atoms, 18 k-points, further k-points of its own for the field's response, spin-polarised): 14 min on 32 vCPUs (AMD EPYC).", "PBEsol+U single point (20 atoms, 18 k-points, spin-polarised): 28 s on 4 vCPUs (AMD EPYC).", "PBEsol+U relaxation, 2 runs (20 atoms, spin-polarised): 23 s (72 k-points, 2 steps) and 30 s (18 k-points, 6 steps) on 16 vCPUs (AMD EPYC).", "PBEsol+U single point with band energies, 2 runs (20 atoms, 72 k-points, spin-polarised): 22 s (bands at 4 k-points) and 46 s (bands at 48 k-points) on 16 vCPUs (AMD EPYC).", "PBEsol+U DFPT Γ-point phonons, permittivity and Born charges with their ground state (20 atoms, 18 k-points, further k-points of its own for the field's response, spin-polarised): 3.0 min on 16 vCPUs (AMD EPYC).", "Together these used 20 vCPU-hours."]}}